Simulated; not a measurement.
{"formula": "Ag13Zn3", "space_group": "Amm2", "property": "orbital make-up of the electronic states", "method": {"name": "r²SCAN, with Löwdin's projections of the states", "program": "our DFT code", "known_error": "In our tests on 61 crystals, our DFT code and VASP agreed within 0.05 eV on a centre and 1 point on a share nine times in ten, but another choice of orbitals often changes a share by 10 to 60% of itself, and typically moves a centre by 0.1 eV, or by 0.3 for an early metal's d and 0.7 for a metal's p."}, "notes": ["Our DFT code projects the states on free atoms' orbitals, made orthogonal by Löwdin's method, and our own script averages over energy, so counts and shares are approximate.", "A shell's centre is the mean energy of the middle 80% of its filled states, over all its element's atoms, and its marks are the means around their 10% and 90% points. Its count includes its share of the bonds, so a formally empty shell has one too.", "In our tests against measurement (in arXiv:1505.05245 and arXiv:2007.11150), r²SCAN put the d states of Zn and Cd 1.6 to 3.2 eV too high.", "Energies are from the Fermi level, and states are counted down to −12 eV, or −17 for Zn 3d. A shell may have gaps between its marks, so its centre is a mean and needn't be a level. Weight in a distant band can pull a mark far out, and the centre too.", "Densities of states are of both spins, and are converged to about 5%, except beside narrow peaks and in dips. Those at the Fermi level are averaged over about 0.1 eV, so beside a steep edge they take in its tail."], "caution": "Some of these results are doubtful; see the notes after them.", "structure": {"cell": {"a": 8.071, "b": 8.053, "c": 8.215}, "sites": [["Ag", "2a", 0, 0, 0.0002], ["Ag", "2a", 0, 0, 0.4962], ["Ag", "2b", 0.5, 0, 0.0001], ["Ag", "4c", 0.2548, 0, 0.7488], ["Ag", "4d", 0, 0.246, 0.2484], ["Ag", "4e", 0.5, 0.2367, 0.2522], ["Ag", "8f", 0.2536, 0.2449, 0.4986], ["Zn", "2b", 0.5, 0, 0.5056], ["Zn", "4c", 0.2474, 0, 0.2462]], "relaxed_in": "r²SCAN", "starting_structure": "a calculated one from the Alexandria database"}, "values": {"filled_shells": {"Ag 4d": {"electrons_per_atom": 9.9, "centre_eV": -4.93, "lower_mark_eV": -6.3, "upper_mark_eV": -3.6}, "Zn 3d": {"electrons_per_atom": 10.0, "centre_eV": -7.69, "lower_mark_eV": -7.9, "upper_mark_eV": -7.0}}, "states_at_the_fermi_level_per_eV_per_atom": 0.26, "mean_states_per_eV_per_atom_in_ranges_from_the_fermi_level": {"−1.5 to 0 eV": 0.25, "−0.3 to 0 eV": 0.28, "0 to 0.3 eV": 0.25, "0 to 1.5 eV": 0.25}, "shares_at_the_fermi_level_percent": {"Ag 4d": 13, "the rest": 87}, "states_at_the_fermi_level_per_eV_per_atom_of_its_element": {"Ag 4d": 0.041, "Zn 3d": 0.004}}, "ground_state": {"method": "r²SCAN", "program": "our DFT code", "energy_above_hull_meV_per_atom": 14, "magnetic_order": "none"}, "notes_on_the_results": {"notes": ["Within 1.5 eV of the Fermi level the density of states, per eV and atom and averaged over about 0.1 eV, is highest (0.29) at −0.10 eV. Within 1.5 eV of the Fermi level it is lowest (0.19) at −1.10 eV.", "The rest of the states lies in shells that aren't named, such as most elements' outer s, or in no orbital, as between the atoms. At the Fermi level it is so large that the named shells are a poor description. Most metals' empty p shells aren't projected on, so their neighbours' counts and shares take in part of that weight."]}, "run_times": {"this_property": ["Our DFT code, r²SCAN single point with density of states (16 atoms, 180 k-points, 1,152-point k-mesh for the density of states): 1.7 min on 16 vCPUs (AMD EPYC)."]}}